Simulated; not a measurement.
{"series": "Wet etching by water, with 3 further water molecules: Si–NHSiH₃, with NH₂ or F on the centre", "what_changes": "the number of F groups on the centre", "about": "These values are gathered from the members' own records, and the series may have further members that aren't given here. A pair of members is compared in the methods that have both. The methods disagree on it if two put it in opposite orders, each by more than any stated margin, and it's otherwise too close to tell if one is within that margin. Signs are counted likewise. A percentage is null where the mean size is within the margin. Agreement between methods doesn't show that they're right.", "quantities": [{"quantity": "the free-energy barrier at 25 °C, in kJ/mol, as the largest rise from the separate reactants, their complex or an intermediate", "methods_and_checks": ["Each cluster is a free molecule, whose name gives the bond that breaks after a dash, or as atoms 1 and 2 of its SMILES, and one step's rate isn't a film's etch rate. The functionals' values are def2-TZVPD single points by PySCF 2.15.1, in SMD water unless another continuum is named, on B3LYP-D4's structures, which a learned potential proposed, and with B3LYP-D4's vibrations. Any CCSD(T) is Psi4 1.11's DLPNO, with MP2's correction to the basis limit and ωB97M-V's solvation. The separate reactants are the cluster alone, and the etchant with its waters, each at 1 mol/L but for water, which is pure. Every method's barrier is along the path whose top is the lowest found by ωB97M-V, though it may start from a minimum beside that path, and every method's highest free energy is on that same path, which needn't be the lowest by the other methods. These calculations missed their check against measurements. ωB97M-V's barriers are 13 kJ/mol (17%) off on average for molecules in water, and order 49 of 53 clearly different pairs rightly, but its differences are about as far off as the measured ones are large. Against films' etch rates it's 27 kJ/mol (30%) off for Si, Ge and their compounds, and 44 (54%) too low for metals' oxides. It orders only 24 of 35 clear pairs of films rightly, and wrongly makes nitride faster than silica in dilute HF, and Ge slower than Si in H₂O₂."]}, {"quantity": "the path's highest free energy above the separate reactants at 25 °C, in kJ/mol", "methods_and_checks": ["Each cluster is a free molecule, whose name gives the bond that breaks after a dash, or as atoms 1 and 2 of its SMILES, and one step's rate isn't a film's etch rate. The functionals' values are def2-TZVPD single points by PySCF 2.15.1, in SMD water unless another continuum is named, on B3LYP-D4's structures, which a learned potential proposed, and with B3LYP-D4's vibrations. Any CCSD(T) is Psi4 1.11's DLPNO, with MP2's correction to the basis limit and ωB97M-V's solvation. The separate reactants are the cluster alone, and the etchant with its waters, each at 1 mol/L but for water, which is pure. Every method's barrier is along the path whose top is the lowest found by ωB97M-V, though it may start from a minimum beside that path, and every method's highest free energy is on that same path, which needn't be the lowest by the other methods. These calculations missed their check against measurements. ωB97M-V's barriers are 13 kJ/mol (17%) off on average for molecules in water, and order 49 of 53 clearly different pairs rightly, but its differences are about as far off as the measured ones are large. Against films' etch rates it's 27 kJ/mol (30%) off for Si, Ge and their compounds, and 44 (54%) too low for metals' oxides. It orders only 24 of 35 clear pairs of films rightly, and wrongly makes nitride faster than silica in dilute HF, and Ge slower than Si in H₂O₂."], "members": [{"member": "Si(NH₂)₃–NHSiH₃", "ωB97M-V": 77.1, "PBE0-D3(BJ)": 71.1, "r²SCAN-D4": 64.7, "LC-ωPBE-D3(BJ)": 73.9, "CCSD(T)": 85.9, "ωB97M-V in C-PCM": 80.5}, {"member": "Si(NH₂)₂F–NHSiH₃", "ωB97M-V": 64.3, "PBE0-D3(BJ)": 51.1, "r²SCAN-D4": 40.4, "LC-ωPBE-D3(BJ)": 58.6, "CCSD(T)": 74.7, "ωB97M-V in C-PCM": 69.1}, {"member": "Si(NH₂)F₂–NHSiH₃", "ωB97M-V": 39.2, "PBE0-D3(BJ)": 36.1, "r²SCAN-D4": 32.0, "LC-ωPBE-D3(BJ)": 36.3, "CCSD(T)": 49.9, "ωB97M-V in C-PCM": 46.5}, {"member": "SiF₃–NHSiH₃", "ωB97M-V": 25.3, "PBE0-D3(BJ)": 29.3, "r²SCAN-D4": 23.8, "LC-ωPBE-D3(BJ)": 29.0, "CCSD(T)": 30.8, "ωB97M-V in C-PCM": 31.2}], "agreement": {"margin": 4.0, "all methods": {"on_each_member's_sign": {"agree": 4, "disagree": 0}, "on_each_pair's_order": {"agree": 6, "disagree": 0}}, "PBE0-D3(BJ) against ωB97M-V": {"on_each_member's_sign": {"agree": 4, "disagree": 0}, "on_each_pair's_order": {"agree": 6, "disagree": 0}, "mean_difference": -4.57, "mean_absolute_difference_as_percent_of_the_mean_size": 12.8, "mean_absolute_difference_in_changes_between_members_as_percent_of_their_mean_size": 30.2}, "r²SCAN-D4 against ωB97M-V": {"on_each_member's_sign": {"agree": 4, "disagree": 0}, "on_each_pair's_order": {"agree": 6, "disagree": 0}, "mean_difference": -11.2, "mean_absolute_difference_as_percent_of_the_mean_size": 21.9, "mean_absolute_difference_in_changes_between_members_as_percent_of_their_mean_size": 40.1}, "LC-ωPBE-D3(BJ) against ωB97M-V": {"on_each_member's_sign": {"agree": 4, "disagree": 0}, "on_each_pair's_order": {"agree": 6, "disagree": 0}, "mean_difference": -2.02, "mean_absolute_difference_as_percent_of_the_mean_size": 7.5, "mean_absolute_difference_in_changes_between_members_as_percent_of_their_mean_size": 15.8}, "CCSD(T) against ωB97M-V": {"on_each_member's_sign": {"agree": 4, "disagree": 0}, "on_each_pair's_order": {"agree": 6, "disagree": 0}, "mean_difference": 8.85, "mean_absolute_difference_as_percent_of_the_mean_size": 17.2, "mean_absolute_difference_in_changes_between_members_as_percent_of_their_mean_size": 9.5}, "ωB97M-V in C-PCM against ωB97M-V": {"on_each_member's_sign": {"agree": 4, "disagree": 0}, "on_each_pair's_order": {"agree": 6, "disagree": 0}, "mean_difference": 5.35, "mean_absolute_difference_as_percent_of_the_mean_size": 10.4, "mean_absolute_difference_in_changes_between_members_as_percent_of_their_mean_size": 7.1}}}, {"quantity": "the free energy of the whole reaction with the neutral reagent, between separate molecules with no explicit water at 25 °C, in kJ/mol", "methods_and_checks": ["Each cluster is a free molecule, whose name gives the bond that breaks after a dash, or as atoms 1 and 2 of its SMILES, and one step's rate isn't a film's etch rate. The functionals' values are def2-TZVPD single points by PySCF 2.15.1, in SMD water unless another continuum is named, on B3LYP-D4's structures, which a learned potential proposed, and with B3LYP-D4's vibrations. Any CCSD(T) is Psi4 1.11's DLPNO, with MP2's correction to the basis limit and ωB97M-V's solvation. The separate reactants are the cluster alone, and the etchant with its waters, each at 1 mol/L but for water, which is pure.", "Against eight measured equilibria, ωB97M-V's net reactions are 28 kJ/mol (109%) too favourable for the four in which HF replaces a borate's OH, and 6 (47%) off on average for the rest."], "members": [{"member": "Si(NH₂)₃–NHSiH₃", "ωB97M-V": -40.0, "PBE0-D3(BJ)": -36.6, "r²SCAN-D4": -42.0, "LC-ωPBE-D3(BJ)": -35.9, "CCSD(T)": -38.2, "ωB97M-V in C-PCM": -43.5}, {"member": "Si(NH₂)₂F–NHSiH₃", "ωB97M-V": -39.7, "PBE0-D3(BJ)": -36.4, "r²SCAN-D4": -41.8, "LC-ωPBE-D3(BJ)": -35.8, "CCSD(T)": -38.2, "ωB97M-V in C-PCM": -43.9}, {"member": "Si(NH₂)F₂–NHSiH₃", "ωB97M-V": -32.6, "PBE0-D3(BJ)": -29.9, "r²SCAN-D4": -35.5, "LC-ωPBE-D3(BJ)": -28.6, "CCSD(T)": -31.8, "ωB97M-V in C-PCM": -37.2}, {"member": "SiF₃–NHSiH₃", "ωB97M-V": -30.4, "PBE0-D3(BJ)": -28.5, "r²SCAN-D4": -34.3, "LC-ωPBE-D3(BJ)": -26.5, "CCSD(T)": -30.7, "ωB97M-V in C-PCM": -35.9}], "agreement": {"margin": 4.0, "all methods": {"on_each_member's_sign": {"agree": 4, "disagree": 0}, "on_each_pair's_order": {"agree": 4, "disagree": 0, "too_close_to_tell": 2}}, "PBE0-D3(BJ) against ωB97M-V": {"on_each_member's_sign": {"agree": 4, "disagree": 0}, "on_each_pair's_order": {"agree": 4, "disagree": 0, "too_close_to_tell": 2}, "mean_difference": 2.83, "mean_absolute_difference_as_percent_of_the_mean_size": 7.9, "mean_absolute_difference_in_changes_between_members_as_percent_of_their_mean_size": 14.2}, "r²SCAN-D4 against ωB97M-V": {"on_each_member's_sign": {"agree": 4, "disagree": 0}, "on_each_pair's_order": {"agree": 4, "disagree": 0, "too_close_to_tell": 2}, "mean_difference": -2.72, "mean_absolute_difference_as_percent_of_the_mean_size": 7.6, "mean_absolute_difference_in_changes_between_members_as_percent_of_their_mean_size": 18.1}, "LC-ωPBE-D3(BJ) against ωB97M-V": {"on_each_member's_sign": {"agree": 4, "disagree": 0}, "on_each_pair's_order": {"agree": 4, "disagree": 0, "too_close_to_tell": 2}, "mean_difference": 3.98, "mean_absolute_difference_as_percent_of_the_mean_size": 11.1, "mean_absolute_difference_in_changes_between_members_as_percent_of_their_mean_size": 1.9}, "CCSD(T) against ωB97M-V": {"on_each_member's_sign": {"agree": 4, "disagree": 0}, "on_each_pair's_order": {"agree": 4, "disagree": 0, "too_close_to_tell": 2}, "mean_difference": 0.95, "mean_absolute_difference_as_percent_of_the_mean_size": 3.1, "mean_absolute_difference_in_changes_between_members_as_percent_of_their_mean_size": 19.5}, "ωB97M-V in C-PCM against ωB97M-V": {"on_each_member's_sign": {"agree": 4, "disagree": 0}, "on_each_pair's_order": {"agree": 4, "disagree": 0, "too_close_to_tell": 2}, "mean_difference": -4.45, "mean_absolute_difference_as_percent_of_the_mean_size": 12.5, "mean_absolute_difference_in_changes_between_members_as_percent_of_their_mean_size": 17.8}}}]}